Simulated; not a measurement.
{"formula": "Y2Al2Ge3", "space_group": "C2/m", "property": "plasma frequency and Fermi velocity", "method": {"name": "r²SCAN", "program": "The DFT code and BoltzTraP2 26.3.1", "known_error": "In our tests on 28 metals, its plasma frequencies missed the measured ones by 13% in the median and were mostly too high, most of all in the magnets Fe and FeSn, at 1.7 and 2.6 times the measured."}, "notes": ["BoltzTraP2 interpolated the bands from 514 irreducible k-points. The sums over the Fermi surface are at 300 K, without spin–orbit coupling. The plasma frequency is Drude's, unscreened. All electrons are taken to have one mean free path λ, which isn't calculated. Correlations that make electrons heavier are left out."], "structure": {"cell": {"a": 15.188, "b": 4.14, "c": 11.737, "beta": 126.07}, "sites": [["Y", "4i", 0.1018, 0, 0.4511], ["Y", "4i", 0.2302, 0, 0.8347], ["Al", "4i", 0.0914, 0, 0.163], ["Al", "4i", 0.4525, 0, 0.1864], ["Ge", "4i", 0.1157, 0, 0.9674], ["Ge", "4i", 0.3371, 0, 0.6823], ["Ge", "4i", 0.4154, 0, 0.3738]], "relaxed_in": "r²SCAN", "starting_structure": "a calculated one from the Alexandria database"}, "values": {"plasma_frequency_eV": 2.61, "rms_fermi_velocity_1e5_m_per_s": 3.12, "resistivity_times_mean_free_path_1e-16_ohm_m2": 26.1, "lowest_plasma_frequency_eV": 1.94, "highest_plasma_frequency_eV": 3.14, "resistivity_times_mean_free_path_along_best_axis_1e-16_ohm_m2": 19.4, "resistivity_times_mean_free_path_along_worst_axis_1e-16_ohm_m2": 42.0}, "ground_state": {"method": "r²SCAN", "program": "dft", "energy_above_hull_meV_per_atom": 16, "magnetic_order": "none"}, "notes_on_the_results": {"notes": ["The plasma frequency is 3.14 eV along b, 2.62 at 7° from the normal to the ab plane and 1.94 at 7° from a, with a root mean square of 2.61. On their own k-mesh, these sums have 0.57 states per eV and atom at the Fermi level.", "The resistivity times λ is 19.4 × 10⁻¹⁶ Ω m² along b, 25.1 at 8° from the normal to the ab plane and 42.0 at 8° from a, with a harmonic mean of 26.1."]}, "run_times": {"this_property": ["r²SCAN single point with band energies, 5 runs (14 atoms, 160 k-points): from 16 s (bands at 69 k-points) to 31 s (bands at 514 k-points) on 16 vCPUs (AMD EPYC), summing to 1.9 min.", "BoltzTraP2, band interpolation and Boltzmann transport, 3 runs (14 atoms): from 3 s (5 bands, 514 irreducible k-points) to 4 s (6 bands, 205 irreducible k-points) on 4 vCPUs (AMD EPYC), summing to 11 s.", "Together these used 32 vCPU-minutes."]}}